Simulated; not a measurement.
{"formula": "WMoTe2Se2", "space_group": "P-6m2", "property": "point defect", "of": {"defect": "Te vacancy"}, "method": {"name": "r²SCAN+rVV10 supercell at one k-point, searched from several starting structures in PBEsol, corrected for its size, and set against HSE06's band edges", "program": "VASP 6.6.1, with our DFT code for the band edges and the permittivity, our DFT code for the search for higher spins, and pydefect 0.10.1 for the correction", "known_error": "Seven anion vacancies' levels were 0.6 eV from measured ones on average; formation energies were 0.5 eV off for Schottky and Frenkel pairs, nearly all in halides, and a like calculation of neutral oxygen vacancies was 0.8 eV off."}, "notes": ["Charges from +2 to −2 were calculated, in a supercell of 54 atoms whose images lie 10.2 Å apart. There, at one mean-value k-point, away from Γ, VASP relaxed nine defect structures with PBEsol, and then, with r²SCAN+rVV10, the best at each charge that the defect held. A relaxation stops, often at its first step in the second functional, once it is predicted to gain under 4 meV more in the first or 8 meV in the second, and that gain is counted. One that runs out of steps may have up to 50 meV left. The size correction (after Kumagai and Oba) uses a static permittivity of 7.5 to 18.2 by axis.", "The remaining notes are on the crystal's structure and ground state.", "Without spin–orbit coupling, a narrow gap in r²SCAN+rVV10 of a compound of Sb, Te, Hg or Tl can be too wide as well as too narrow.", "With spin–orbit coupling a gap in r²SCAN+rVV10 is usually too narrow, so it needn't be nearer the real one than the gap without."], "caution": "Some of these results are doubtful; see the notes after them.", "values": {"host_band_gap_eV": 1.06, "stable_charges": [0], "further_charges_may_be_stable": true, "transition_levels": [], "formation_energy_with_fermi_level_at_valence_band_top_eV": {"0": 1.88, "-1": 3.04}, "formation_energy_with_fermi_level_in_mid_gap_eV": 1.88, "growth_for_these_energies": {"favours_the_defect": "most", "chemical_potentials_from_elements_at_0_K_eV": {"Te": -0.24}, "in_equilibrium_with": ["the phases into which the crystal would decompose, in its place", "elemental W", "solid MoTe₂ from the Materials Project", "solid WSe₂ from the Materials Project", "solid W₂MoSe₆ from our own calculations"]}, "opposite_growth": {"chemical_potentials_from_elements_at_0_K_eV": {"Te": 0.0}, "in_equilibrium_with": ["the phases into which the crystal would decompose, in its place", "elemental Te"], "adds_to_formation_energy_eV": 0.24}}, "structure": {"cell": {"a": 3.412, "c": 13.708}, "sites": [["W", "1a", 0, 0, 0], ["Mo", "1d", "1/3", "2/3", 0.5], ["Te", "2g", 0, 0, 0.3655], ["Se", "2h", "1/3", "2/3", 0.1187]], "relaxed_in": "r²SCAN+rVV10", "starting_structure": "a calculated one from the Alexandria database"}, "ground_state": {"method": "r²SCAN+rVV10", "program": "our DFT code", "energy_above_hull_meV_per_atom": 35, "magnetic_order": "none"}, "notes_on_the_results": {"notes": ["Aligned by the mean electrostatic potential, HSE06's valence-band top lies 0.18 eV below r²SCAN+rVV10's, and its conduction-band bottom 0.11 eV above r²SCAN+rVV10's, whose gap is 0.76 eV with the supercell's settings. These values leave out spin–orbit coupling, which narrows the ground state's gap by 0.13 eV. Unless it is said below, a deep level stays put while those edges move, so its depth changes by that edge's shift.", "The defect seems to be neutral at every Fermi level, with no level in the gap. It isn't known whether the defect can turn negative.", "At a charge of 0, its 3 nearest Mo (at first 2.70 Å away) move about 0.05 Å inwards.", "These energies put the crystal 35 meV per atom above its competing phases of other formulas, so it is taken as level with them, which narrows the chemical potentials' range or fixes them.", "Where a closed shell's last filled and first empty orbitals lay close in energy and were at least partly localised, our DFT code relaxed it in r²SCAN+rVV10 both without spin and as a triplet. For the charge of −2, where they lay 0.02 eV apart, the triplet puts an electron into the conduction band, and so isn't counted as a state of the defect; its total energy is 0.14 eV lower than the closed shell's. With the true, wider gap the defect might hold such a triplet, so the spin at −2 is unsure in r²SCAN+rVV10. No state with opposed spins and no net moment was sought.", "For the charge of −2 the higher spin is passed over only for how its spread carriers are counted. With the true, wider gap the defect might hold them otherwise than in r²SCAN+rVV10, and that spin might then be the lower. So the energy at a charge of −2 turns on that, and isn't settled.", "This method gives each carrier all of its band edge's move from r²SCAN to HSE06, or none of it, though a carrier may really take a part. Carriers in a wide orbital are given all of it, which raises the calculated state by 0.2 eV at a charge of −2, and may be too much. So the energy at a charge of −2 turns on that, and isn't settled.", "These numbers aren't settled, and are only for information. With the Fermi level at the valence-band top, the formation energy came out at 4.68 eV at a charge of −2."]}, "run_times": {"this_property": ["Our DFT code, r²SCAN single point, 2 runs (6 atoms): 8 s (98 k-points) and 11 s (363 k-points) on 4 vCPUs (AMD EPYC).", "Our DFT code, r²SCAN single point with band energies, 2 runs (6 atoms, 243 k-points): 10 s (bands at 18 k-points) and 21 s (bands at 98 k-points) on 4 vCPUs (AMD EPYC).", "Our DFT code, HSE06 single point with band energies (6 atoms, 128 k-points, bands at 3 k-points): 1.7 min on 16 vCPUs (Intel Xeon).", "Our DFT code, HSE06 single point (6 atoms, 128 k-points): 29 s on 16 vCPUs (AMD EPYC).", "Our DFT code, r²SCAN single point with band energies (6 atoms, 243 k-points, bands at 4 k-points): 10 s on 4 vCPUs (Intel Xeon).", "Our DFT code, r²SCAN DFPT Γ-point phonons, permittivity and Born charges with their ground state (6 atoms, 363 k-points, further k-points of its own for the field's response): 38 s on 16 vCPUs (AMD EPYC).", "pydefect, finite-size charge corrections, 10 runs: 2 to 4 s each on 4 vCPUs, summing to 27 s.", "Our DFT code, r²SCAN+rVV10 relaxation of a supercell's atoms, to compare its spins, 2 runs (53 atoms, 1 k-point): 96 s (2 steps) and 19 min (spin-polarised, 4 steps) on 4 vCPUs (Intel Xeon).", "Its runs, timed or not, include those on the perfect crystal, and any on an element, but not those behind its hull of competing phases."]}}